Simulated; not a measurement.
{"formula": "CaV2O4", "space_group": "C222_1", "property": "phonon spectrum", "method": {"name": "harmonic phonons by finite displacements in r²SCAN+U", "program": "The DFT code for the forces and phonopy 4.13 for the interpolation, with our own scripts for the force constants and sums", "known_error": "In our tests of r²SCAN on magnetic insulators, mostly with a U, the highest optical frequency at Γ, without any longitudinal shift, was typically 1% from the measured one and at worst 35% (17 crystals), and the entropy, which lacks the spins' part, up to 22% too low (4)."}, "notes": ["The force constants are from frozen waves at 12 distinct wavevectors, on a superlattice that is at least 10 Å across. One 10.5 Å across wasn't run, since it might have passed our limits on one calculation's memory, time or number of runs.", "Its magnetic state has less symmetry than its space group, as has any distortion that comes with it, which can split modes, and where it makes two kinds of one named point, the softer is listed.", "The LO–TO splitting is from Born charges and ε∞ found by perturbation theory with PBEsol+U, on the crystal as relaxed in PBEsol+U, with a U of 2.4 eV on V, so the longitudinal modes and the highest frequency are less sure than the rest.", "The optical frequencies at Γ are without the shift of the longitudinal modes.", "The sums over the modes are given whether or not the crystal survives to each temperature, and leave out anharmonicity, thermal expansion and the spins' part.", "An instability between the calculated wavevectors could be missed, as could a weak one to a uniform strain.", "The Debye temperature is that of a Debye spectrum with the same mean frequency, and can lie far from the usual one, which rests on the sound waves.", "The dispersion's lines are in the reciprocal axes of the conventional cell, and run from Γ up to the wave that doubles the primitive cell. A point with * is interpolated, which is least sure for the lowest branches, and can make a real mode imaginary. At ζ = 0 the longitudinal modes have their shift for that direction. The moments make some equivalent directions unlike. Each line is only one of those, and its indices don't say which.", "Wavevectors q are in the reciprocal axes of the conventional cell. After ≡ comes the shortest equivalent one.", "The remaining notes are on the crystal's structure and ground state.", "In our tests on oxides, the gap in r²SCAN with a U missed measured ones by 0.5 eV on average, and was about as often too wide as too narrow.", "r²SCAN+U can choose the wrong magnetic order, or give one to a crystal that really has none.", "With a U, an order of the d orbitals can distort a crystal far more than it really does."], "caution": "Some of these results are doubtful; see the notes after them.", "structure": {"cell": {"a": 3.031, "b": 9.789, "c": 9.98}, "sites": [["Ca", "4b", 0, 0.1142, 0.25], ["V", "8c", 0.0014, 0.3678, 0.0687], ["O", "4a", 0.9737, 0, 0], ["O", "4b", 0, 0.4363, 0.25], ["O", "8c", 0.0108, 0.2686, 0.8929]], "relaxed_in": "r²SCAN+U (U = 1 eV on V)", "starting_structure": "a calculated one from the Open Quantum Materials Database"}, "values": {"has_imaginary_modes": false, "highest_frequency_cm-1": 656, "optical_frequencies_at_gamma_cm-1": [110, 116, 162, 185, 207, 208, 218, 226, 227, 237, 252, 277, 327, 330, 340, 346, 353, 356, 360, 389, 406, 415, 423, 424, 435, 445, 450, 460, 466, 472, 473, 484, 510, 511, 559, 582, 609, 636, 644], "highest_longitudinal_frequency_at_gamma_cm-1": 652, "frequencies_at_zone_boundary_cm-1": {"q = (0, 0, 1/2)": [71, 71, 77, 77, 136, 136, 188, 188, 203, 203, 220, 220, 263, 263, 304, 304, 334, 334, 353, 353, 360, 360, 393, 393, 418, 418, 430, 430, 453, 453, 467, 467, 477, 477, 508, 508, 566, 566, 617, 617, 656, 656], "q = (1, 0, 1/2) ≡ (0, 1, 1/2)": [121, 121, 155, 155, 169, 169, 173, 173, 176, 176, 200, 200, 259, 259, 284, 284, 292, 292, 354, 354, 360, 360, 417, 417, 432, 432, 440, 440, 467, 467, 468, 468, 488, 488, 496, 496, 591, 591, 611, 611, 634, 634], "q = (1, 0, 0) ≡ (0, 1, 0)": [132, 133, 145, 161, 161, 162, 177, 178, 181, 188, 192, 202, 233, 242, 259, 274, 308, 342, 352, 353, 369, 371, 405, 423, 429, 431, 439, 440, 449, 462, 466, 470, 483, 486, 490, 507, 582, 597, 608, 616, 631, 642], "q = (1/2, 1/2, 0)": [164, 171, 179, 190, 205, 218, 225, 237, 237, 245, 276, 278, 291, 294, 301, 313, 322, 333, 348, 369, 383, 395, 400, 400, 416, 427, 440, 444, 444, 452, 459, 465, 471, 485, 502, 509, 509, 520, 572, 592, 596, 607], "q = (1/2, 1/2, 1/2)": [167, 167, 185, 185, 213, 213, 227, 227, 245, 245, 280, 280, 289, 289, 308, 308, 325, 325, 364, 364, 385, 385, 397, 397, 422, 422, 441, 441, 453, 453, 466, 466, 477, 477, 491, 491, 536, 536, 570, 570, 605, 605]}, "dispersion_cm-1": {"(ζ, 0, 0)": {"ζ = 0": [0, 0, 0, 110, 116, 162, 185, 207, 208, 218, 226, 227, 237, 252, 277, 327, 330, 340, 348, 353, 356, 365, 389, 406, 423, 424, 432, 445, 450, 460, 465, 472, 473, 484, 510, 511, 559, 582, 609, 629, 636, 644], "ζ = 1/2*": [161, 174, 175, 195, 210, 213, 227, 231, 243, 251, 270, 277, 290, 291, 296, 302, 334, 339, 350, 373, 379, 392, 404, 406, 419, 426, 435, 438, 447, 450, 457, 467, 470, 483, 493, 510, 511, 523, 576, 593, 595, 608], "ζ = 1": [132, 133, 145, 161, 161, 162, 177, 178, 181, 188, 192, 202, 233, 242, 259, 274, 308, 342, 352, 353, 369, 371, 405, 423, 429, 431, 439, 440, 449, 462, 466, 470, 483, 486, 490, 507, 582, 597, 608, 616, 631, 642]}, "(0, ζ, 0)": {"ζ = 0": [0, 0, 0, 110, 116, 162, 185, 208, 215, 218, 226, 228, 237, 252, 282, 327, 331, 340, 346, 353, 356, 359, 406, 415, 423, 424, 435, 442, 445, 460, 466, 472, 473, 484, 510, 511, 552, 582, 609, 619, 636, 650], "ζ = 1/2*": [82, 89, 128, 136, 137, 149, 166, 179, 202, 207, 214, 219, 231, 253, 277, 306, 312, 341, 352, 358, 365, 367, 403, 420, 423, 432, 435, 441, 452, 455, 465, 469, 473, 486, 505, 508, 564, 594, 612, 614, 633, 646], "ζ = 1": [132, 133, 145, 161, 161, 162, 177, 178, 181, 188, 192, 202, 233, 242, 259, 274, 308, 342, 352, 353, 369, 371, 405, 423, 429, 431, 439, 440, 449, 462, 466, 470, 483, 486, 490, 507, 582, 597, 608, 616, 631, 642]}, "(0, 0, ζ)": {"ζ = 0": [0, 0, 0, 115, 116, 162, 185, 207, 208, 222, 226, 227, 252, 255, 277, 327, 330, 340, 346, 353, 356, 359, 389, 406, 415, 423, 425, 435, 450, 460, 465, 466, 472, 484, 490, 510, 559, 582, 598, 636, 644, 652], "ζ = 1/4*": [37, 40, 70, 100, 105, 171, 190, 190, 201, 215, 220, 222, 258, 260, 289, 319, 329, 339, 350, 352, 359, 360, 389, 402, 416, 420, 427, 434, 450, 457, 467, 467, 473, 481, 497, 512, 560, 576, 605, 627, 652, 654], "ζ = 1/2": [71, 71, 77, 77, 136, 136, 188, 188, 203, 203, 220, 220, 263, 263, 304, 304, 334, 334, 353, 353, 360, 360, 393, 393, 418, 418, 430, 430, 453, 453, 467, 467, 477, 477, 508, 508, 566, 566, 617, 617, 656, 656]}}, "density_of_states": {"bin_width_cm-1": 40, "percent_of_modes": [0, 0, 1, 4, 9, 9, 7, 8, 7, 9, 10, 12, 8, 3, 4, 6, 1]}, "mean_frequency_cm-1": 367, "mean_frequency_by_element_cm-1": {"Ca": 244, "V": 286, "O": 439}, "debye_temperature_of_the_mean_frequency_K": 705, "widest_gap_cm-1": 0, "zero_point_energy_meV_per_atom": 68.3, "vibrational_free_energy_meV_per_atom": {"50 K": 68, "100 K": 68, "200 K": 61, "298 K": 48, "600 K": -28, "1000 K": -185}, "vibrational_entropy_J_per_K_mol_atoms": {"50 K": 0.4, "100 K": 2.5, "200 K": 9.5, "298 K": 16.2, "600 K": 31.2, "1000 K": 43.4}, "isochoric_heat_capacity_J_per_K_mol_atoms": {"50 K": 1.2, "100 K": 5.8, "200 K": 14.5, "298 K": 19.0, "600 K": 23.2, "1000 K": 24.3}, "isochoric_specific_heat_at_298_K_J_per_g_K": 0.647, "mean_on_site_force_constant_N_per_m": {"Ca": 160, "V": 286, "O": 195}, "rms_displacement_along_one_axis_at_298_K_Å": {"Ca": 0.07, "V": 0.057, "O": 0.068}, "rms_displacement_along_one_axis_at_0_K_Å": {"Ca": 0.044, "V": 0.037, "O": 0.052}, "rms_displacement_by_axis_at_298_K_Å": {"Ca": {"a": 0.059, "b": 0.072, "c": 0.078}, "V": {"a": 0.058, "b": 0.057, "c": 0.057}, "O": {"a": 0.067, "b": 0.069, "c": 0.069}}}, "ground_state": {"method": "r²SCAN+U", "program": "dft", "energy_above_hull_meV_per_atom": 9, "magnetic_order": "antiferromagnetic"}, "notes_on_the_results": {"notes": ["The zone's boundary is listed only where a wave doubles the cell. The softest mode there has 54% of its kinetic energy on V, 29% on O and 16% on Ca, and moves the atoms mostly along a.", "The spectrum has no gap wider than 6 cm⁻¹.", "The forces are those of its calculated antiferromagnetic order at 0 K.", "Its d or f orbitals are ordered, and how its modes split depends on which of their states the search found.", "The remaining notes are on the crystal's structure and ground state.", "The crystal's relaxation began in space group Cmcm with 14 atoms in the primitive cell, and didn't keep that symmetry.", "The crystal lies 9 meV per atom above another structure of this formula, one from the Materials Project in space group P2_1/c."]}, "run_times": {"this_property": ["r²SCAN+U single point, 274 runs (spin-polarised): from 52 s (28 atoms, 96 k-points) to 12 min (56 atoms, 48 k-points) on 16 vCPUs, summing to 15 h.", "PBEsol+U single point, 2 runs (28 atoms, 40 k-points, spin-polarised): 20 to 52 s each on 4 vCPUs (AMD EPYC).", "PBEsol+U search for the lowest filling of the orbitals (28 atoms, 12 k-points, spin-polarised, light settings): 2.0 min on 4 vCPUs (AMD EPYC).", "PBEsol+U relaxation, 2 runs (28 atoms, spin-polarised): 29 s (40 k-points, 8 steps) and 30 s (120 k-points, 2 steps) on 16 vCPUs.", "PBEsol+U single point with band energies, 2 runs (28 atoms, 120 k-points, spin-polarised): 38 s (bands at 48 k-points) and 62 s (bands at 94 k-points) on 16 vCPUs.", "PBEsol+U DFPT permittivity and Born charges with their ground state (28 atoms, 90 k-points, further k-points of its own for the field's response, spin-polarised): 5.8 min on 16 vCPUs (Intel Xeon).", "phonopy, phonon spectrum and thermal properties from given force constants (14 atoms): 13 s on 4 vCPUs (Intel Xeon).", "phonopy, phonon density of states from given force constants (14 atoms): 7 s on 4 vCPUs (Intel Xeon).", "phonopy, phonon dispersion from given force constants (14 atoms): 2 s on 4 vCPUs (Intel Xeon).", "Together these used 248 vCPU-hours."]}}